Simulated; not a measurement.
{"material": "amorphous SiO₂/largely crystalline HfO₂ with an oxide layer of 75% Ta and 25% Sn", "family": "dipole layers between amorphous silica and largely crystalline hafnia", "design": {"dopant": "Ta", "codopant": "Sn", "share": 25}, "added_cations_1e14_per_cm2": {"Sn": 1.81, "Ta": 5.44}, "method": "Learned potentials made this structure. NEP89 quenched the two films, and PET-MAD relaxed them, and then, with every mass set to 25 u, melted the middle of the stack at 5000 K, held it at 3200 K for 4.5 ps, cooled it to 1400 K in 9 ps and then to 100 K, and relaxed it. r²SCAN at 500 eV (PAW, Γ point, dipole correction) then relaxed it for up to 12 steps, towards 0.12 eV/Å. Atoms tagged 0 stayed where the potentials put them, and those tagged 2 moved as one body. The undoped stacks' and crystalline oxides' values were calculated beforehand in the DFT code, with the same PAW files. A threshold shift is the vacuum step of a blank, which is the same stack with a layer of HfO₂, less this stack's.", "check_against_measurements": "This method missed its check: for six elements, differences between mean shifts were 0.32 V off, where 0.25 was allowed and predicting no change gives 0.44. That supports a large change's direction, and not its size. The other quantities are unchecked. No measured shift was compared for Sn.", "limits": "There is no silicon channel, gate metal or fixed charge, and the layer was put at the interface by hand. The potentials have no explicit long-range electrostatics. PET-MAD's energies favour large dipoles more than r²SCAN's do, so it probably exaggerates differences between layers. The slab's free faces can set its gap. The melt's height is fixed by an assumed volume for each oxide, which the added thickness mostly repeats.", "note": "This is one small glass. Its step scatters from glass to glass by 0.6 to 1.2 V, depending on the layer, so only the mean of many is a prediction. A state's shares are as the DFT code divides it among the atoms, and another division would give other shares.", "zero_of_the_shifts": "The blank only adds HfO₂ to HfO₂, which should shift nothing, yet its vacuum step lies 0.26 ± 0.05 V from that of the stack with no layer, for an unknown cause. So the zero of these shifts is unsure by about that much, and those from the blank were mostly more negative than the measured ones. This layer's mean shift is negative from the blank and positive from the stack with no layer, so the calculation doesn't show which way it moves a threshold.", "threshold_shift_of_all_cells_V": {"mean": -0.155, "standard_error": 0.073, "cells": 118, "mean_from_the_stack_with_no_layer": 0.145}, "r2SCAN": {"vacuum_step_hafnia_less_silica_eV": -1.295, "slab_gap_eV": 3.543, "highest_filled_state_shares": {"O": 0.96, "Si": 0.01, "Hf": 0.02, "Ta": 0.01, "Sn": 0.0}, "lowest_empty_state_shares": {"O": 0.46, "Si": 0.03, "Hf": 0.03, "Ta": 0.35, "Sn": 0.14}, "threshold_shift_V": -0.249, "largest_force_left_eV_per_angstrom": 0.095, "dopants": {"Sn": {"effective_coordination_number": 4.45, "oxygen_bond_angstrom": 1.958, "share_of_its_oxygens_on_Si": 0.75, "share_of_its_oxygens_on_Hf": 0.25}, "Ta": {"effective_coordination_number": 5.28, "oxygen_bond_angstrom": 1.968, "share_of_its_oxygens_on_Si": 0.21, "share_of_its_oxygens_on_Hf": 0.68}}, "Si_O_Si_bridges": 41, "oxygens_on_one_Si": 14, "O_O_bonds": 0}, "structure_from_the_learned_potentials": {"cell_angstrom": [10.5, 10.5, 30.0], "elements": "O Si Si Si O O O Si O O O O O O O Si O O Si Si O O Si O O Si O O Si O Si O Si O Si O O O Si O O O O O Si Si O O O Si O O O O Si O O Si O O O O O Si O Si O Si Si Si O O O O O Hf O Hf O O Hf Hf Hf Hf Hf O O O Hf O O O O Hf O Hf O O O O O O O O O O O O O Hf O Hf Hf O Hf Hf O O O O Hf Hf O O O Hf O O Hf O Hf Hf Hf O O O Hf O O O O Hf O O Ta Sn O O Ta O Sn O O O O O O O Ta O O O O Ta O O O O O Ta Ta", "tags": "111010100110101011000100100011101000011111101111011010101000010100111010111121111111212121222221221212221222122122211111211122211122221122122121111111111111111111111111111", "positions_angstrom": [[8.761, 5.82, 13.421], [5.696, 9.554, 10.274], [3.613, 7.203, 10.614], [6.634, 8.382, 7.649], [5.144, 2.28, 13.677], [3.826, 2.789, 8.964], [6.437, 9.279, 11.697], [9.465, 2.589, 8.416], [0.504, 2.255, 7.952], [6.503, 7.089, 13.319], [2.226, 7.082, 9.741], [0.215, 10.23, 7.91], [4.392, 8.566, 10.177], [9.564, 5.928, 6.229], [5.234, 0.631, 10.092], [0.152, 10.073, 6.274], [0.35, 3.289, 11.767], [5.494, 3.274, 10.84], [8.408, 1.641, 5.98], [4.251, 2.934, 7.424], [5.741, 6.997, 7.65], [4.203, 10.293, 12.868], [5.97, 5.375, 7.571], [7.142, 5.053, 6.508], [6.962, 5.26, 11.556], [5.689, 0.572, 6.242], [8.088, 7.968, 7.105], [10.138, 7.206, 8.539], [10.465, 1.882, 11.037], [10.141, 7.066, 15.412], [5.82, 4.823, 10.503], [8.391, 1.663, 7.614], [4.5, 2.1, 10.323], [6.766, 9.087, 9.091], [2.854, 0.858, 6.287], [1.548, 0.157, 5.615], [4.211, 0.313, 5.572], [1.125, 1.081, 10.151], [0.575, 7.14, 9.876], [6.829, 4.382, 14.109], [4.593, 5.913, 10.47], [2.737, 1.445, 14.249], [2.431, 4.851, 11.908], [4.683, 4.481, 7.125], [9.977, 5.79, 14.457], [7.039, 8.623, 13.055], [3.144, 7.24, 14.824], [9.297, 2.291, 9.987], [3.076, 2.492, 6.362], [5.346, 3.759, 14.354], [0.173, 5.749, 10.667], [6.43, 4.784, 9.007], [0.227, 8.466, 10.713], [9.149, 4.119, 8.02], [7.197, 5.618, 13.114], [2.651, 0.53, 7.898], [3.238, 7.372, 12.235], [9.586, 7.378, 7.006], [9.504, 0.503, 5.581], [8.792, 3.213, 5.581], [6.974, 1.133, 5.391], [3.49, 1.912, 11.603], [6.045, 9.573, 6.736], [3.906, 1.384, 13.097], [5.433, 1.809, 7.278], [8.686, 4.574, 6.526], [9.931, 0.836, 12.125], [2.791, 0.75, 15.742], [0.833, 4.826, 11.81], [1.196, 0.878, 8.531], [1.146, 9.18, 13.603], [10.424, 8.464, 6.109], [8.274, 2.545, 20.938], [2.932, 5.336, 19.677], [1.503, 2.923, 17.498], [4.688, 1.338, 18.539], [10.108, 1.215, 22.794], [3.236, 3.472, 20.466], [3.304, 7.707, 19.053], [5.005, 5.025, 20.84], [3.231, 4.28, 17.009], [10.045, 3.63, 20.573], [10.081, 9.084, 20.292], [3.412, 8.196, 16.977], [6.608, 4.994, 24.182], [10.05, 10.025, 18.297], [4.86, 8.946, 24.547], [5.398, 8.472, 16.791], [4.86, 7.578, 23.076], [0.318, 5.328, 20.116], [3.104, 3.743, 22.597], [6.608, 6.462, 22.788], [10.112, 3.743, 22.6], [10.108, 4.992, 24.185], [3.106, 1.214, 22.791], [6.589, 9.081, 20.528], [4.855, 3.696, 24.547], [1.361, 8.942, 24.548], [1.324, 7.863, 20.794], [10.107, 6.462, 22.792], [10.02, 4.435, 15.341], [1.36, 3.696, 24.559], [1.357, 0.885, 24.609], [8.358, 0.889, 24.608], [3.316, 9.702, 15.48], [8.355, 6.14, 24.606], [6.615, 3.741, 22.599], [4.859, 0.887, 24.601], [4.843, 3.868, 15.851], [4.859, 2.328, 23.076], [6.616, 8.991, 22.593], [8.39, 1.216, 18.581], [1.358, 7.577, 23.074], [1.357, 6.139, 24.606], [8.359, 7.579, 23.074], [1.395, 6.529, 19.034], [4.27, 3.414, 18.571], [9.096, 4.952, 18.128], [2.952, 1.589, 19.528], [1.248, 10.284, 20.245], [10.108, 10.239, 24.18], [1.307, 0.941, 18.414], [6.504, 7.538, 19.22], [5.041, 10.256, 20.014], [3.11, 6.463, 22.792], [6.611, 10.242, 24.178], [10.11, 8.992, 22.592], [4.952, 2.464, 20.989], [6.572, 3.667, 20.394], [8.393, 7.728, 20.874], [1.358, 2.33, 23.083], [8.36, 2.332, 23.081], [3.107, 10.239, 24.178], [8.363, 3.697, 24.558], [6.998, 0.1, 17.443], [9.047, 9.583, 15.848], [3.107, 4.991, 24.183], [6.612, 1.213, 22.789], [8.089, 7.682, 17.162], [4.86, 6.139, 24.609], [8.362, 8.946, 24.55], [3.089, 9.316, 20.287], [3.108, 8.991, 22.591], [3.122, 9.975, 18.249], [7.068, 9.137, 16.297], [10.247, 9.425, 12.321], [0.691, 5.656, 13.309], [9.878, 7.507, 18.841], [8.144, 6.311, 19.254], [8.228, 10.232, 20.133], [3.064, 8.888, 13.624], [10.196, 2.1, 19.199], [6.483, 5.219, 18.853], [4.069, 6.118, 17.477], [6.642, 9.395, 14.439], [1.264, 5.315, 17.428], [1.369, 2.863, 21.045], [6.64, 2.179, 18.914], [4.8, 6.274, 19.449], [4.793, 7.766, 20.956], [8.637, 8.592, 12.93], [4.542, 4.877, 13.427], [8.22, 5.071, 20.646], [9.958, 8.356, 16.881], [1.361, 0.576, 16.436], [1.354, 8.037, 17.291], [9.106, 2.368, 17.014], [3.897, 1.477, 16.691], [2.437, 4.566, 15.066], [2.875, 5.634, 13.675], [10.281, 3.837, 17.102]]}, "structure_after_r2SCAN": {"cell_angstrom": [10.5, 10.5, 30.0], "elements": "O Si Si Si O O O Si O O O O O O O Si O O Si Si O O Si O O Si O O Si O Si O Si O Si O O O Si O O O O O Si Si O O O Si O O O O Si O O Si O O O O O Si O Si O Si Si Si O O O O O Hf O Hf O O Hf Hf Hf Hf Hf O O O Hf O O O O Hf O Hf O O O O O O O O O O O O O Hf O Hf Hf O Hf Hf O O O O Hf Hf O O O Hf O O Hf O Hf Hf Hf O O O Hf O O O O Hf O O Ta Sn O O Ta O Sn O O O O O O O Ta O O O O Ta O O O O O Ta Ta", "tags": "111010100110101011000100100011101000011111101111011010101000010100111010111121111111212121222221221212221222122122211111211122211122221122122121111111111111111111111111111", "positions_angstrom": [[8.806, 5.74, 13.264], [5.677, 9.556, 10.243], [3.612, 7.214, 10.503], [6.634, 8.382, 7.649], [5.157, 2.196, 13.567], [3.826, 2.789, 8.964], [6.396, 9.205, 11.65], [9.465, 2.589, 8.416], [0.504, 2.255, 7.952], [6.556, 7.049, 13.338], [2.243, 7.067, 9.623], [0.215, 10.23, 7.91], [4.358, 8.599, 10.086], [9.564, 5.928, 6.229], [5.266, 0.644, 10.077], [0.152, 10.073, 6.274], [0.384, 3.25, 11.724], [5.483, 3.286, 10.837], [8.408, 1.641, 5.98], [4.251, 2.934, 7.424], [5.741, 6.997, 7.65], [4.177, 10.244, 12.731], [5.97, 5.375, 7.571], [7.142, 5.053, 6.508], [6.948, 5.295, 11.499], [5.689, 0.572, 6.242], [8.088, 7.968, 7.105], [10.138, 7.206, 8.539], [10.462, 1.846, 11.024], [10.17, 6.908, 15.275], [5.798, 4.832, 10.481], [8.391, 1.663, 7.614], [4.512, 2.103, 10.305], [6.766, 9.087, 9.091], [2.854, 0.858, 6.287], [1.548, 0.157, 5.615], [4.211, 0.313, 5.572], [1.123, 1.045, 10.147], [0.608, 7.124, 9.837], [6.87, 4.313, 14.014], [4.593, 5.932, 10.38], [2.703, 1.374, 14.122], [2.487, 4.797, 11.758], [4.683, 4.481, 7.125], [10.014, 5.657, 14.3], [7.05, 8.581, 12.986], [3.162, 7.158, 14.689], [9.295, 2.266, 9.979], [3.076, 2.492, 6.362], [5.386, 3.677, 14.227], [0.215, 5.707, 10.576], [6.43, 4.784, 9.007], [0.32, 8.439, 10.711], [9.149, 4.119, 8.02], [7.225, 5.58, 13.054], [2.651, 0.53, 7.898], [3.232, 7.338, 12.119], [9.586, 7.378, 7.006], [9.504, 0.503, 5.581], [8.792, 3.213, 5.581], [6.974, 1.133, 5.391], [3.462, 1.899, 11.539], [6.045, 9.573, 6.736], [3.896, 1.325, 13.003], [5.433, 1.809, 7.278], [8.686, 4.574, 6.526], [9.927, 0.802, 12.115], [2.728, 0.64, 15.592], [0.89, 4.774, 11.694], [1.196, 0.878, 8.531], [1.167, 9.141, 13.555], [10.424, 8.464, 6.109], [8.207, 2.312, 20.629], [2.866, 5.193, 19.51], [1.42, 2.737, 17.269], [4.596, 1.166, 18.418], [10.041, 0.984, 22.555], [3.15, 3.322, 20.264], [3.264, 7.548, 18.838], [4.933, 4.831, 20.64], [3.198, 4.056, 16.813], [9.987, 3.466, 20.348], [10.042, 8.89, 20.091], [3.403, 8.05, 16.79], [6.541, 4.762, 23.944], [10.003, 9.861, 18.13], [4.792, 8.714, 24.308], [5.377, 8.326, 16.584], [4.793, 7.346, 22.838], [0.236, 5.162, 19.869], [3.037, 3.512, 22.358], [6.541, 6.23, 22.549], [10.044, 3.512, 22.361], [10.041, 4.761, 23.946], [3.039, 0.983, 22.552], [6.533, 8.875, 20.29], [4.788, 3.465, 24.308], [1.294, 8.711, 24.31], [1.282, 7.662, 20.577], [10.04, 6.231, 22.553], [10.012, 4.252, 15.105], [1.293, 3.464, 24.32], [1.29, 0.654, 24.37], [8.291, 0.658, 24.369], [3.352, 9.628, 15.342], [8.287, 5.909, 24.367], [6.548, 3.51, 22.36], [4.792, 0.656, 24.362], [4.87, 3.759, 15.717], [4.792, 2.096, 22.837], [6.548, 8.76, 22.354], [8.326, 1.085, 18.516], [1.29, 7.346, 22.835], [1.29, 5.908, 24.367], [8.292, 7.348, 22.836], [1.35, 6.349, 18.792], [4.212, 3.273, 18.412], [9.041, 4.811, 17.876], [2.846, 1.453, 19.336], [1.212, 10.084, 20.044], [10.041, 10.008, 23.941], [1.246, 0.766, 18.21], [6.46, 7.36, 18.965], [4.977, 10.065, 19.864], [3.043, 6.232, 22.553], [6.543, 10.011, 23.94], [10.043, 8.76, 22.354], [4.873, 2.254, 20.742], [6.479, 3.488, 20.154], [8.332, 7.498, 20.638], [1.29, 2.099, 22.844], [8.293, 2.1, 22.842], [3.04, 10.007, 23.939], [8.296, 3.466, 24.319], [7.001, -0.123, 17.387], [9.036, 9.447, 15.657], [3.04, 4.76, 23.944], [6.545, 0.982, 22.55], [8.08, 7.527, 16.958], [4.793, 5.908, 24.37], [8.294, 8.714, 24.311], [3.03, 9.113, 20.105], [3.04, 8.759, 22.353], [3.131, 9.848, 18.072], [7.064, 8.995, 16.159], [10.257, 9.397, 12.293], [0.748, 5.589, 13.184], [9.847, 7.338, 18.632], [8.1, 6.125, 19.038], [8.193, 10.021, 19.985], [3.08, 8.821, 13.498], [10.176, 1.92, 19.013], [6.415, 5.038, 18.645], [3.998, 5.934, 17.291], [6.641, 9.405, 14.325], [1.229, 5.125, 17.212], [1.292, 2.709, 20.834], [6.541, 2.015, 18.69], [4.739, 6.077, 19.228], [4.759, 7.543, 20.724], [8.64, 8.524, 12.8], [4.599, 4.807, 13.293], [8.158, 4.853, 20.411], [9.945, 8.233, 16.702], [1.289, 0.372, 16.236], [1.34, 7.911, 17.122], [9.028, 2.205, 16.871], [3.756, 1.441, 16.568], [2.462, 4.43, 14.872], [2.922, 5.55, 13.536], [10.216, 3.655, 16.875]]}, "run_times": ["melt and quench of 2 cells with the learned potential PET-MAD, 64 runs (171 atoms): 2,475 to 5,397 s each on 4 vCPUs (AMD EPYC, Intel Xeon).", "r²SCAN relaxation, 128 runs (171 atoms): 139 to 2,448 s each on 16 vCPUs (AMD EPYC, Intel Xeon).", "HSE06 single point, 4 runs (171 atoms): 484 to 1,053 s each on 16 vCPUs (AMD EPYC, Intel Xeon)."]}